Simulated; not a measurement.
{"formula": "GaGeMoO6", "space_group": "P4_2nm", "property": "lattice thermal conductivity", "of": {"temperature_K": 600}, "method": {"name": "the phonons' Boltzmann equation with three-phonon, four-phonon and isotope scattering but none by spins, and wave-like tunnelling between branches, on forces from r²SCAN+U", "program": "The DFT code, phono3py 4.13 and FourPhonon 1.3, with our own scripts for the force constants", "known_error": "In our test of r²SCAN near 300 K on 44 crystals that are bonded in three dimensions, it lay typically 13% above single crystals' measured values and 50% above polycrystals', and one in ten was off by a factor of 2. None of those was a metal or a magnet, or held hydrogen."}, "notes": ["The crystal is taken as perfectly ordered, and any mixing of its elements on one kind of site, as in a solid solution, would usually lower the conductivity, and greatly if their masses differ widely.", "The conductivity is a mean over directions, for the perfect lattice as it is at 0 K, whether or not that survives to this temperature.", "The force constants were fitted to the forces in 78 randomly displaced supercells, with Born charges found by perturbation theory with PBEsol+U, on the crystal as relaxed in that, with a U of 4.38 eV on Mo.", "The forces are those of the antiferromagnetic state that was calculated, at 0 K. Heat that the spins carry is left out, and so is their scattering of phonons. That scattering would lower the lattice's part, above all where the spins are disordered. In our test at 300 K, MnF₂, MnO and MnTe, and NiO and Fe₂O₃ with a U, came out at 0.7 to 1.4 times their measured conductivities, but Cr₂O₃ at 3.4 times.", "The strongest bonds set the cubic forces' share, which says little of a loosely held atom.", "The carriers' medians are weighted by the heat that each mode carries, and that of the free path needn't be the product of the other two. These medians follow whichever modes still carry the heat, so more scattering can raise them.", "Branches are counted from the lowest at each wavevector.", "The phonons' mesh has 405 wavevectors, and a listed mode's share of the heat is that of all its equivalent wavevectors together. The modes nearest Γ also stand for the longer waves that the mesh misses, so their shares, and those of the lowest frequencies, depend on the mesh.", "Tunnelling between branches is in the conductivity, and is left out of the shares of the heat and of the medians.", "The heat capacity and the diffusivity too are the vibrations' alone.", "Wavevectors q are in the reciprocal axes of the conventional cell.", "The remaining notes are on the crystal's structure and ground state.", "The gap in r²SCAN+U may be too narrow, but a U on Mo or W can also open a gap in a crystal that is really a metal.", "r²SCAN+U can choose the wrong magnetic order, or give one to a crystal that really has none.", "A U can give moments to a compound with one d electron that really has none, as it does the metal SrVO₃, and VO₂, whose ions really pair."], "structure": {"cell": {"a": 4.493, "c": 9.019}, "sites": [["Ga", "2a", 0, 0, 0], ["Ge", "2a", 0, 0, 0.3344], ["Mo", "2a", 0, 0, 0.6669], ["O", "4c", 0.1924, 0.1924, 0.4959], ["O", "4c", 0.1955, 0.1955, 0.1739], ["O", "4c", 0.203, 0.203, 0.8348]], "relaxed_in": "r²SCAN+U (U = 2.7 eV on Mo)", "starting_structure": "a calculated one from the Alexandria database"}, "values": {"conductivity_W_per_m_K": 7.9, "conductivity_by_axis_W_per_m_K": {"a": 7.7, "b": 7.7, "c": 8.3}, "isotopically_pure_conductivity_W_per_m_K": 8.0, "conductivity_in_100_nm_grains_W_per_m_K": 6.1, "conductivity_by_axis_within_one_100_nm_grain_W_per_m_K": {"a": 6.0, "b": 6.0, "c": 6.5}, "frequency_below_which_heat_is_carried_in_100_nm_grains_cm-1": {"50%": 120, "90%": 279}, "percent_of_heat_by_the_lowest_three_branches_in_100_nm_grains": 53, "lattice_thermal_diffusivity_mm2_per_s": 2.1, "isochoric_heat_capacity_MJ_per_m3_K": 3.72, "heat_carriers": {"median_free_path_nm": 19, "median_speed_km_per_s": 4.1, "median_lifetime_ps": 4.0, "percent_of_heat_capacity_that_carries_half_the_heat": 0.84}, "frequency_below_which_heat_is_carried_cm-1": {"50%": 97, "90%": 248}, "percent_of_heat_by_frequency_cm-1": {"0 to 50": 15, "50 to 100": 36, "100 to 150": 19, "150 to 200": 12, "200 to 250": 8, "250 to 300": 4, "300 to 350": 2, "over 350": 4}, "percent_of_heat_by_branch": {"1": 27, "2": 18, "3": 19, "4": 5, "5": 4, "6": 2, "7 to 54": 26}, "modes_that_carry_the_most_heat": [{"branch": 3, "at": "q = (1/9, 0, 0)", "equivalent_wavevectors": 4, "frequency_cm-1": 60, "speed_km_per_s": 7.2, "lifetime_ps": 16, "percent_of_heat": 5.3}, {"branch": 3, "at": "q = (1/9, 0, 1/5)", "equivalent_wavevectors": 8, "frequency_cm-1": 91, "speed_km_per_s": 8.1, "lifetime_ps": 7.2, "percent_of_heat": 4.8}, {"branch": 1, "at": "q = (1/9, 0, 0)", "equivalent_wavevectors": 4, "frequency_cm-1": 38, "speed_km_per_s": 4.5, "lifetime_ps": 27, "percent_of_heat": 3.5}, {"branch": 1, "at": "q = (1/9, 0, 1/5)", "equivalent_wavevectors": 8, "frequency_cm-1": 46, "speed_km_per_s": 4.1, "lifetime_ps": 19, "percent_of_heat": 3.2}, {"branch": 3, "at": "q = (0, 0, 1/5)", "equivalent_wavevectors": 2, "frequency_cm-1": 66, "speed_km_per_s": 8.8, "lifetime_ps": 15, "percent_of_heat": 3.1}, {"branch": 1, "at": "q = (1/9, 1/9, 0)", "equivalent_wavevectors": 4, "frequency_cm-1": 38, "speed_km_per_s": 3.1, "lifetime_ps": 50, "percent_of_heat": 2.7}, {"branch": 1, "at": "q = (2/9, 1/9, 0)", "equivalent_wavevectors": 8, "frequency_cm-1": 75, "speed_km_per_s": 6.0, "lifetime_ps": 8.3, "percent_of_heat": 2.4}, {"branch": 1, "at": "q = (1/9, 1/9, 1/5)", "equivalent_wavevectors": 8, "frequency_cm-1": 50, "speed_km_per_s": 3.6, "lifetime_ps": 19, "percent_of_heat": 2.3}], "heat_capacity_weighted_anharmonic_linewidth_percent_of_frequency": 3.6, "cubic_forces_at_classical_thermal_displacements_percent_of_harmonic": 17, "four_phonon_percent_of_heat_carrying_phonons_scattering": 6, "tunnelling_percent_of_conductivity": 14}, "ground_state": {"method": "r²SCAN+U", "program": "dft", "energy_above_hull_meV_per_atom": 6, "magnetic_order": "antiferromagnetic"}, "notes_on_the_results": {"notes": ["The conductivity would be 6% higher without four-phonon scattering, and 1% higher in the relaxation-time approximation.", "Our own correction for the longest sound waves, which phono3py's mesh samples poorly, gives 13% of the conductivity.", "The grains' walls are taken to scatter every phonon. The conductivity in grains includes 1.1 W/(m K) of tunnelling, which was calculated again with the walls' scattering added to the modes' widths. The values by axis within one grain include tunnelling.", "Tunnelling isn't calculated again for the mean values without four-phonon scattering and with one isotope of each element, but is held at 1.1 W/(m K).", "By the fitted force constants, the lowest optical mode at Γ is 121 cm⁻¹, moving the atoms mostly perpendicular to c, with 58% of its kinetic energy on Mo, 20% on Ga and 17% on Ge; and the lowest mode of the waves that double the cell, at Z, is 78 cm⁻¹, moving the atoms mostly perpendicular to c, with 32% of its kinetic energy on Mo, 23% on Ge, 23% on Ga and 22% on O. A mode can be low because its atoms are heavy, so these shares needn't show which atom is held most loosely.", "A separate calculation of its harmonic spectrum, by frozen waves, found no imaginary mode at its own wavevectors."]}, "run_times": {"this_property": ["Drawing of randomly displaced supercells: 2 s on 4 vCPUs (AMD EPYC).", "r²SCAN+U single point, 82 runs (spin-polarised): from 10 s (54 atoms, 2×2×2 k-mesh) to 59 s (90 atoms, 2×2×2 k-mesh) on 16 vCPUs, summing to 39 min.", "PBEsol+U single point, 5 runs (18 atoms, spin-polarised): from 10 s (75 k-points) to 30 s (196 k-points) on 4 vCPUs (AMD EPYC), summing to 80 s.", "PBEsol+U search for the lowest filling of the orbitals, 2 runs (18 atoms, 16 k-points, spin-polarised, light settings): 9 to 37 s each on 4 vCPUs (AMD EPYC).", "PBEsol+U relaxation (18 atoms, 75 k-points, spin-polarised, 6 steps): 16 s on 16 vCPUs (AMD EPYC).", "PBEsol+U single point with band energies, 3 runs (18 atoms, 196 k-points, spin-polarised): from 16 s (bands at 26 k-points) to 28 s (bands at 88 k-points) on 16 vCPUs (AMD EPYC), summing to 62 s.", "PBEsol+U DFPT permittivity and Born charges with their ground state (18 atoms, 72 k-points, further k-points of its own for the field's response, spin-polarised): 48 s on 16 vCPUs (AMD EPYC).", "phono3py and FourPhonon, phonon Boltzmann transport with three-phonon scattering and randomly sampled four-phonon processes, after a fit of force constants to given forces (18 atoms, 405 three-phonon q-points): 2.8 min on 16 vCPUs (AMD EPYC).", "Together these used 12 vCPU-hours."]}}